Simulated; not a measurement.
{"guest": "F", "face": "CoSi₂(110)", "about": "F on the face and between the atoms under it. That bears on whether it gathers at the face of a growing film of CoSi2, or is buried in it. The face was cut from the crystal with a = 5.35 Å, with Co and Si outermost.", "coverage": "8 F atoms in the cell, or 9.9 on each nm². One goes under the face while the others stay on their sites.", "method": "Plane-wave PAW DFT in VASP 6.6.1, with its usual datasets at 450 eV. rev-vdW-DF2 made the structures, from the proposals of the learned potential PET-MAD. RPBE, BEEF-vdW and r²SCAN+rVV10 are single points on those, with all lengths scaled to each one's own lattice. The face is an ideal one, in a small cell with no other defect, and energies are electronic unless they say otherwise. The slab is Co24Si48, 9.5 Å thick with its lowest 24 atoms held, in a cell of 0.81 nm² by 23 Å. Its k-mesh is 2×2 shifted for structures and 4×4 shifted for energies, which are extrapolated from a Gaussian smearing of 0.2 eV, and have a dipole correction. The slab's runs have no spin, and each state was tested for a magnet from one start in rev-vdW-DF2. Against rev-vdW-DF2's, lengths are +0.7% in RPBE, +0.2% in BEEF-vdW, -0.7% in r²SCAN+rVV10. A depth is measured from the surface that a ball of radius 4 Å traces as it rolls over the film's nuclei. An atom is on the face where that is negative, shallow down to 2.15 Å, and deep from there to 4.3 Å.", "search": "PET-MAD relaxed 64 layers on the lone atom's sites, and DFT 4 of them. The layer is the lowest whose atoms all stay apart and on the face. The atom that goes under is PET-MAD's most weakly bound, among those whose removal moves no other by over 0.9 Å, if there are any. PET-MAD relaxed 480 starts of that atom, on the face and under it, and found 105 minima that leave the other atoms on their sites. DFT relaxed the lowest few of each zone, and also started in up to three shallow holes where PET-MAD has no minimum. A zone's state is the lowest that ended there. Any structure in which whole planes of the film had slid was set aside, even if lower, since these values are for the unfaulted film. PET-MAD then tried 96 bands between near minima, and 48 pushes of the atom. A top is the highest saddle that DFT converged on the lowest route that was found between two states, and was followed down on both sides. A route may begin at any site on the face whose depth is less than −0.8 Å, since moves along the face are taken to be easier. A lower state or route may exist, and a hop this near the face needn't have the bulk's barrier. Last, as a test, each buried state with a film atom over 0.6 Å off its clean site was shaken at random, by about 0.08 Å an atom, and relaxed again. One such shake can miss an unstable state.", "known_errors": ["Our check against measurements, mostly quoted ones, had only lone atoms in pure metals, with no halogen and only two on a lattice site. It added the interstitials' zero-point energies. For the deepest H's energy against the enthalpy of solution in the bulk, in 14 cases (H), rev-vdW-DF2 was off by a mean 0.11 eV (24% of their mean size), and by 21% in the changes between them, which met our mark. The first figure is 42% in RPBE, 52% in BEEF-vdW and 23% in r²SCAN+rVV10. For the face's state against the deepest, beside the enthalpy of segregation, in 15 cases (C, S, Si and H), rev-vdW-DF2 was off by a mean 0.29 eV (23% of their mean size), and by 56% in the changes between them, which missed our mark. The first figure is 25% in RPBE, 25% in BEEF-vdW and 30% in r²SCAN+rVV10. Those on a lattice site were off by 0.70 eV (50%) and 0.75 eV (79%), against measurements that we had marked beforehand as weak.", "For the barriers against measured ones, most of which are of diffusion in the bulk and were set beside the inner hop's, in 15 cases (C, H, N and O), rev-vdW-DF2 was off by a mean 0.24 eV (18% of their mean size), and by 34% in the changes between them, which missed our mark. The first figure is 17% in RPBE, 19% in BEEF-vdW and 19% in r²SCAN+rVV10.", "In random samples, the differences between a case's states and tops moved by a mean 0.01 eV (1% of their mean size) and at most 0.10 eV, in 174 cases, with two more k-points each way in rev-vdW-DF2. Lone atoms' formation energies then moved by a mean 0.01 eV (1% of their mean size) and at most 0.14 eV, in 171 cases. The Bader charges' grid wasn't tested.", "Our DFT code, a second code with its own datasets, differed on the energies between states and tops by a mean 0.02 eV (1% of their mean size) and at most 0.14 eV, in 122 cases, and in r²SCAN+rVV10 by a mean 0.02 eV (1% of their mean size) and at most 0.15 eV, in 122 cases. It didn't repeat the formation energies.", "On lattice sites, a larger slab moved those differences in rev-vdW-DF2 by a mean 0.11 eV (13% of their mean size) and at most 0.53 eV, in 18 cases, and the formation energies by a mean 0.09 eV (5% of their mean size) and at most 0.59 eV, in 20 cases.", "Between the atoms, a larger slab moved those differences in rev-vdW-DF2 by a mean 0.08 eV (4% of their mean size) and at most 0.37 eV, in 9 cases, and the formation energies by a mean 0.05 eV (4% of their mean size) and at most 0.20 eV, in 9 cases.", "With three times the starts, on the same potential, 1 of 119 states and 1 of 15 tops were new or over 0.05 eV lower."], "states": {"on the face": {"mean_formation_energy_eV": {"from": "HF less ½ H2, in the gas", "rev-vdW-DF2": -1.04, "RPBE": -0.83, "BEEF-vdW": -1.04, "r²SCAN+rVV10": -1.18, "range": "0.35 eV, 34% of their mean size", "signs": "agree"}, "in_rev-vdW-DF2": {"depth_Å": -1.62, "height_over_the_clean_face's_outermost_atoms_Å": 1.53, "nearest_neighbours_Å": {"Si": [1.62]}, "nearest_other_guest_Å": 2.49, "bader_charge_e": -0.8, "largest_move_of_a_film_atom_Å": 1.48, "strain_energy_of_the_film_without_its_guests_on_the_structures_mesh_eV": 2.99, "wavenumbers_cm-1": "60i 167 635", "it_and_its_neighbours_Å": "F 0.00 0.00 1.53; Si -0.24 -0.24 -0.06; F 2.38 -1.89 1.67; F 1.25 2.16 1.55; F -2.48 1.61 1.45; F -1.91 4.00 1.59; F -3.17 -2.43 2.62; F 4.09 -0.04 1.64; F -0.97 -3.02 1.50"}}, "shallow": {"energy_over_that_on_the_face_eV": {"rev-vdW-DF2": 3.04, "RPBE": 3.24, "BEEF-vdW": 3.22, "r²SCAN+rVV10": 3.28, "range": "0.24 eV, 8% of their mean size", "signs": "agree"}, "in_rev-vdW-DF2": {"depth_Å": 2.07, "height_over_the_clean_face's_outermost_atoms_Å": -2.29, "nearest_neighbours_Å": {"Si": [1.79, 2.01], "Co": [1.98]}, "nearest_other_guest_Å": 4.37, "bader_charge_e": -0.94, "largest_move_of_a_film_atom_Å": 1.68, "strain_energy_of_the_film_without_its_guests_on_the_structures_mesh_eV": 4.9, "wavenumbers_cm-1": "163 272 434"}}, "deep": {"energy_over_that_on_the_face_eV": {"rev-vdW-DF2": 2.85, "RPBE": 3.18, "BEEF-vdW": 3.17, "r²SCAN+rVV10": 3.05, "range": "0.33 eV, 11% of their mean size", "signs": "agree"}, "in_rev-vdW-DF2": {"depth_Å": 2.4, "height_over_the_clean_face's_outermost_atoms_Å": -2.79, "nearest_neighbours_Å": {"Si": [1.85, 1.85], "Co": [2.05]}, "nearest_other_guest_Å": 5.06, "bader_charge_e": -0.95, "largest_move_of_a_film_atom_Å": 1.38, "strain_energy_of_the_film_without_its_guests_on_the_structures_mesh_eV": 4.78, "wavenumbers_cm-1": "171 308 385", "it_and_its_neighbours_Å": "F 0.00 0.00 -2.79; Si -1.18 0.54 -4.10; Si 0.71 -0.02 -1.08; Co -0.27 -1.72 -3.88; F -3.89 3.05 1.74; F -3.33 -1.65 1.35; F 1.94 -1.33 1.70; F 3.84 0.24 1.57; F -0.82 2.62 2.49; F -0.42 -3.17 1.30; F 1.59 2.66 1.86"}}}, "barriers": {"rates": "By transition-state theory for one atom, at kT/h over the highest in free energy of the top and the two states, with no tunnelling or count of equivalent paths. Only that atom vibrates, harmonically and as in rev-vdW-DF2, with modes under 50 cm⁻¹ raised to that. At a top it has the two modes across its own motion.", "°C": [200, 300, 400], "from the face to the shallow state": {"route": "PET-MAD's route has 4 saddles, of which DFT tried the highest 1. DFT tried the tops of 2 routes.", "inward": {"barrier_eV": {"rev-vdW-DF2": 3.24, "RPBE": 3.41, "BEEF-vdW": 3.38, "r²SCAN+rVV10": 3.47, "range": "0.23 eV, 7% of their mean size"}, "rev-vdW-DF2_zero_point_change_to_the_top_eV": 0.0, "rev-vdW-DF2_prefactor_at_300_°C_per_s": "1.1e+12", "log10_rate_constant_per_s": {"rev-vdW-DF2": [-22.4, -16.4, -12.1], "RPBE": [-24.2, -17.9, -13.4], "BEEF-vdW": [-23.9, -17.6, -13.2], "r²SCAN+rVV10": [-24.9, -18.4, -13.9], "range": [2.5, 2.0, 1.8]}}, "outward": {"no_single_barrier_or_rate": "On PET-MAD the route passes a minimum 2.9 eV under this state, at a depth of -1.5 Å, from which it has to climb 0.8 eV. If it is that deep, it would hold the atom, and the top's height wouldn't give the time that this way takes.", "top_over_this_state_eV": {"rev-vdW-DF2": 0.19, "RPBE": 0.16, "BEEF-vdW": 0.16, "r²SCAN+rVV10": 0.19, "range": "0.03 eV, 17% of their mean size"}}, "top_in_rev-vdW-DF2": {"depth_Å": 1.35, "height_over_the_clean_face's_outermost_atoms_Å": -1.62, "nearest_neighbours_Å": {"Si": [1.71], "Co": [1.95]}, "nearest_other_guest_Å": 3.83, "bader_charge_e": -0.89, "largest_move_of_a_film_atom_Å": 1.59, "strain_energy_of_the_film_without_its_guests_on_the_structures_mesh_eV": 5.34, "wavenumbers_cm-1": "240 538", "it_and_its_neighbours_Å": "F 0.00 0.00 -1.62; Si -1.12 1.28 -1.83; Co -0.27 -1.87 -1.14; F -1.63 -2.17 2.00; F -2.81 1.55 1.60; F 2.88 1.33 1.54; F 3.22 3.73 1.68; F 2.22 -2.74 2.76; F 0.49 -0.59 2.13; F 4.39 -3.30 1.67"}, "minima_on_its_two_sides_in_rev-vdW-DF2": {"outer": {"is": "with a further guest on another site", "depth_Å": -1.46, "eV_against_the_top_on_the_structures_mesh": -2.86}, "inner": {"is": "shallow", "depth_Å": 2.06, "eV_against_the_top_on_the_structures_mesh": -0.17}}}, "from the shallow state to the deep state": {"route": "PET-MAD's route has 3 saddles, of which DFT tried the highest 3.", "inward": {"top_over_this_state_eV": {"rev-vdW-DF2": 0.54, "RPBE": 0.59, "BEEF-vdW": 0.56, "r²SCAN+rVV10": 0.61, "range": "0.07 eV, 12% of their mean size"}}, "outward": {"barrier_eV": {"rev-vdW-DF2": 0.73, "RPBE": 0.65, "BEEF-vdW": 0.61, "r²SCAN+rVV10": 0.85, "range": "0.24 eV, 34% of their mean size"}, "rev-vdW-DF2_zero_point_change_to_the_top_eV": -0.01, "rev-vdW-DF2_prefactor_at_300_°C_per_s": "4.6e+12", "log10_rate_constant_per_s": {"rev-vdW-DF2": [5.0, 6.3, 7.3], "RPBE": [5.8, 7.0, 7.9], "BEEF-vdW": [6.3, 7.4, 8.2], "r²SCAN+rVV10": [3.7, 5.3, 6.4], "range": [2.6, 2.1, 1.8]}}, "top_in_rev-vdW-DF2": {"height_over_the_clean_face's_outermost_atoms_Å": -2.24, "nearest_neighbours_Å": {"Si": [1.79, 2.16], "Co": [1.97]}, "nearest_other_guest_Å": 4.74, "bader_charge_e": -0.9, "largest_move_of_a_film_atom_Å": 1.54, "strain_energy_of_the_film_without_its_guests_on_the_structures_mesh_eV": 4.55, "wavenumbers_cm-1": "234 459", "it_and_its_neighbours_Å": "F 0.00 0.00 -2.24; Si 1.22 0.43 -1.00; Co 0.18 -1.11 -3.85; Si -0.56 1.29 -3.88; F -1.12 -4.93 1.79; F -2.68 -1.17 1.49; F 3.26 -1.32 1.55; F 3.79 1.04 1.60; F -0.35 3.50 2.77; F 0.75 -3.26 1.79; F 1.76 2.76 1.61"}, "minima_on_its_two_sides_in_rev-vdW-DF2": {"outer": {"is": "shallow", "depth_Å": 2.08, "eV_against_the_top_on_the_structures_mesh": -0.35}, "inner": {"is": "deep", "depth_Å": 2.47, "eV_against_the_top_on_the_structures_mesh": -0.64}}}}, "doubts": ["Some of these results are doubtful; see the notes after them."], "notes_on_the_results": {"doubts": ["The shallow and deep states lie at nearly one depth, on either side of the zones' boundary.", "The layer has rebuilt the face, with one of the film's atoms 1.5 Å off its clean site. The film's sites are counted from that form, and other such forms may be lower.", "The state on the face isn't the lowest that was found. A structure with one of the film's atoms moved by over 1.5 Å lies 0.38 eV lower, in rev-vdW-DF2 on the structures' mesh, and such structures weren't sought for themselves.", "The deep state has one of the film's atoms 1.3 Å off its site, so its energy includes that rearrangement."]}, "run_times": ["rev-vdW-DF2 single points on a crystal at several volumes in VASP (3 atoms): 390 s on 16 vCPUs (AMD EPYC).", "RPBE single points on a crystal at several volumes in VASP (3 atoms): 37 s on 16 vCPUs (AMD EPYC).", "BEEF-vdW single points on a crystal at several volumes in VASP (3 atoms): 445 s on 16 vCPUs (AMD EPYC).", "r²SCAN+rVV10 single points on a crystal at several volumes in VASP (3 atoms): 148 s on 16 vCPUs (AMD EPYC).", "a search with the learned potential PET-MAD, 9 runs (72 to 80 atoms): 27 to 11,742 s each on 16 vCPUs (AMD EPYC, Intel Xeon).", "rev-vdW-DF2 relaxation of a slab in VASP, with the learned potential PET-MAD choosing the steps, 27 runs (72 to 80 atoms): 235 to 1,222 s each on 16 vCPUs (AMD EPYC, Intel Xeon).", "rev-vdW-DF2 single point on a slab in VASP, with Bader's charges by critic2, 14 runs (72 to 80 atoms): 502 to 1,485 s each on 16 vCPUs (AMD EPYC, Intel Xeon).", "RPBE, BEEF-vdW and r²SCAN+rVV10 single points on a slab in VASP, 6 runs (72 to 80 atoms): 2,186 to 5,541 s each on 16 vCPUs (AMD EPYC, Intel Xeon).", "rev-vdW-DF2 test for spin in VASP (72 atoms): 1,066 s on 16 vCPUs (AMD EPYC).", "rev-vdW-DF2 test for spin, force constants of a guest, and single point without it in VASP, 5 runs (80 atoms): 848 to 1,551 s each on 16 vCPUs (AMD EPYC, Intel Xeon).", "rev-vdW-DF2 search for a saddle in VASP, with the learned potential PET-MAD choosing the steps, 5 runs (80 atoms): 542 to 926 s each on 16 vCPUs (AMD EPYC, Intel Xeon).", "rev-vdW-DF2 relaxations from a saddle's two sides in VASP, with the learned potential PET-MAD choosing the steps, 2 runs (80 atoms): 1,466 to 1,629 s each on 16 vCPUs (Intel Xeon).", "rev-vdW-DF2 relaxation of a molecule, and its single points in four functionals, in VASP, 2 runs (2 atoms): 132 to 278 s each on 16 vCPUs (AMD EPYC, Intel Xeon)."]}